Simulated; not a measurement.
{"formula": "BaZr4Te8", "space_group": "R-3m", "property": "band gap", "method": {"name": "HSE06, without phonons or spin–orbit coupling, but for the values that name the coupling", "program": "dft", "known_error": "In our tests HSE06 closed several narrow gaps, of up to 0.3 eV, and an optical one of 0.75 eV. A zero can also be false where the real crystal has a lower symmetry."}, "notes": ["The calculation keeps the crystal's symmetry, so it could miss a gap that needs orbitals or charges to order, or atoms to pair."], "values": {"band_gap_eV": 0.0, "band_gap_with_spin_orbit_eV": 0.0}, "structure": {"cell": {"a": 8.047, "c": 24.939}, "sites": [["Ba", "3a", 0, 0, 0], ["Zr", "3b", 0, 0, 0.5], ["Zr", "9d", 0.5, 0, 0.5], ["Te", "6c", 0, 0, 0.2375], ["Te", "18h", 0.1631, 0.8369, 0.5708]], "relaxed_in": "r²SCAN+rVV10", "starting_structure": "a calculated one from the Alexandria database"}, "ground_state": {"method": "r²SCAN+rVV10", "program": "dft", "energy_above_hull_meV_per_atom": 39, "band_gap_eV": 0.0, "band_gap_with_spin_orbit_eV": 0.0, "magnetic_order": "none"}, "notes_on_the_results": {"notes": ["When HSE06 is made self-consistent with spin–orbit coupling, there is still no gap."]}, "run_times": {"this_property": ["HSE06 single point with band energies (13 atoms, 50 k-points, bands at 7 k-points): 69 s on 16 vCPUs (AMD EPYC).", "r²SCAN+SOC single point with band energies (13 atoms, 4×4×4 k-mesh, with a search for the band edges over many further k-points): 61 s on 16 vCPUs (AMD EPYC).", "HSE06+SOC single point with band energies (13 atoms, 50 k-points, bands at 2 k-points): 7.3 min on 16 vCPUs (AMD EPYC).", "r²SCAN single point, 2 runs (13 atoms): 8 s (25 k-points) and 22 s (200 k-points) on 4 vCPUs (AMD EPYC).", "r²SCAN single point with band energies (13 atoms, 100 k-points, bands at 65 k-points): 18 s on 16 vCPUs (AMD EPYC).", "Together these used 2.6 vCPU-hours."]}}